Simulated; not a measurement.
{"formula": "B6P", "space_group": "R-3m", "property": "dielectric response", "method": {"name": "r²SCAN perturbation theory, at 0 K", "program": "dft", "known_error": "In our tests against measurements, in r²SCAN, electronic permittivities of main-group and closed-shell compounds were typically 4% too high (65 crystals), and static ones under 20 were 4% off (85, mostly measured at room temperature)."}, "notes": ["The indices and the reflectance, at normal incidence, hold well below the gap and above the vibrations, and the polarisability is by Clausius and Mossotti's relation. A single permittivity is a mean over directions, and the single index and the reflectance follow from the mean electronic permittivity. The principal indices are listed lowest first, and the birefringence is their spread.", "Tensors have x along a and y in the plane of a and b, and a Born tensor is that of the atom at its site's listed position, with a row for each direction of the field. An element's sites are numbered in the structure's order.", "The listed frequencies are harmonic, at Γ and transverse, with each degenerate set given once. Stability away from Γ wasn't calculated.", "The remaining notes are on the crystal's structure and ground state.", "The gap in r²SCAN is typically 20 to 30% too narrow, by our tests."], "caution": "Some of these results are doubtful; see the notes after them.", "structure": {"cell": {"a": 5.98, "c": 11.829}, "sites": [["B", "18h", 0.1046, 0.8954, 0.3826], ["B", "18h", 0.1555, 0.8445, 0.5284], ["P", "6c", 0, 0, 0.0949]], "relaxed_in": "r²SCAN", "starting_structure": "a calculated one from the Materials Project"}, "values": {"static_permittivity": 7.56, "electronic_permittivity": 7.29, "ionic_permittivity": 0.27, "refractive_index": 2.7, "principal_refractive_indices": [2.696, 2.701, 2.701], "birefringence": 0.005, "reflectance_below_the_gap": 0.211, "electronic_polarisability_Å3_per_formula_unit": 9.87, "static_permittivity_tensor": [[7.47, 0, 0], [0, 7.47, 0], [0, 0, 7.74]], "electronic_permittivity_tensor": [[7.3, 0, 0], [0, 7.3, 0], [0, 0, 7.27]], "born_charges_e": [{"site": "B1", "mean": -0.08, "tensor": [[-0.05, -0.14, -0.2], [-0.14, -0.21, 0.12], [-0.32, 0.18, 0.01]]}, {"site": "B2", "mean": -0.22, "tensor": [[0.05, -0.33, 0.13], [-0.33, -0.33, -0.08], [0.28, -0.16, -0.39]]}, {"site": "P", "mean": 0.91, "tensor": [[0.81, 0, 0], [0, 0.81, 0], [0, 0, 1.12]]}], "infrared_active_frequencies_cm-1": [342, 467, 506, 616, 617, 779, 824, 872, 935, 993], "permittivity_that_each_adds": [0.12, 0.02, 0.04, 0.01, 0.01, 0.02, 0.0, 0.02, 0.01, 0.01], "other_optical_frequencies_cm-1": [376, 429, 474, 529, 565, 648, 726, 765, 774, 813, 820, 867, 999, 1001, 1036, 1061], "highest_polar_longitudinal_frequency_cm-1": 994}, "measured": ["Measured: refractive index 2.8 (at 589 nm, in the basal plane, 300 K)."], "ground_state": {"method": "r²SCAN", "program": "dft", "energy_above_hull_meV_per_atom": 0, "magnetic_order": "none"}, "notes_on_the_results": {"notes": ["The k-mesh may be coarse for the vibrations. It wasn't refined further, since a small error in their forces would change the static permittivity by under 4%.", "Of the 0.27 that the ions add to the mean permittivity, 0.12 comes from the vibration at 342 cm⁻¹ (kinetic energy 65% P and 35% B), 0.04 from that at 506 cm⁻¹ (84% B and 16% P) and 0.02 from that at 467 cm⁻¹ (68% B and 32% P). The polar vibrations' mean frequency, weighted by what each adds and taken over inverse squares, is 435 cm⁻¹.", "The lowest optical vibration's kinetic energy is 65% P and 35% B, and the highest one's 100% B.", "The structure's symmetry forbids piezoelectricity."]}, "run_times": {"this_property": ["r²SCAN DFPT Γ-point phonons, permittivity and Born charges with their ground state (14 atoms, 5×5×5 k-mesh, 5×5×5 k-mesh for the density and further k-points of its own for the field's response): 17 s on 16 vCPUs (AMD EPYC)."]}}